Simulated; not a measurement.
{"formula": "Mg2Cu2Al3", "space_group": "C2/m", "property": "Bader charges", "method": {"name": "r²SCAN, with Bader's analysis of the density", "program": "our DFT code", "known_error": "In our tests on over 100 crystals, our DFT code's and VASP's mean charges of an element differed by 0.01 e in the median, and by about 0.3 e at most, in perchlorates, where our DFT code's match a calculation with all the electrons."}, "notes": ["Sites are numbered by element in the order of the structure's list, and are given only where an element's atoms differ by 0.05 e or more.", "A Bader charge is not an oxidation state: in a salt it's usually smaller, and in an alloy it also counts how the atoms share the space.", "Our own script averages the atoms' charges, and gives any maximum of the density on a bond between two like atoms of a non-metal or metalloid to those atoms.", "Electrons between the atoms, as in an electride, count as an atom's unless the density has a maximum there."], "structure": {"cell": {"a": 9.391, "b": 4.043, "c": 6.652, "beta": 115.9}, "sites": [["Mg", "4i", 0.3509, 0, 0.2117], ["Cu", "4i", 0.3691, 0, 0.8005], ["Al", "2a", 0, 0, 0], ["Al", "4i", 0.1297, 0, 0.4451]], "relaxed_in": "r²SCAN", "starting_structure": "a calculated one from the Alexandria database"}, "values": {"mean_charges_e": {"Mg": 1.56, "Cu": -2.52, "Al": 0.64}, "charges_of_unlike_sites_e": {"Al1": 0.95, "Al2": 0.49}, "mean_basin_volumes_Å3": {"Mg": 6.6, "Cu": 27.4, "Al": 15.2}}, "ground_state": {"method": "r²SCAN", "program": "our DFT code", "energy_above_hull_meV_per_atom": 28, "magnetic_order": "none"}, "run_times": {"this_property": ["Our DFT code, r²SCAN single point with Bader charges (7 atoms, 882 k-points): 12 s on 16 vCPUs (AMD EPYC)."]}}